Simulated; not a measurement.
{"formula": "La2PdPtAu", "space_group": "P2_1/m", "property": "optical response and colour of a metal", "method": {"name": "r²SCAN", "program": "dft", "known_error": "In our tests on 21 metals, its reflectance near 633 nm missed the measured one by 4 percentage points in the median, but by 19 to 28 in copper, TiN and AuAl₂, and in an earlier test by 38 in VN."}, "notes": ["The spectrum is that of independent particles, without local fields or spin–orbit coupling. The free electrons' damping isn't calculated, but taken as 0.1 eV. The transitions between bands are smeared by 0.1 eV, and their lifetimes, which would smooth peaks and dips, are left out.", "A reflectance is a flat surface's at normal incidence, and the colour is that of its mirror reflection in daylight. They and ε are means over polarisations. The film is free-standing and has that mean ε, and the sunlight is AM1.5G. The sphere is far smaller than the wavelength, and a value for a range is a mean over photon energy.", "r²SCAN puts the filled d bands of Au too high, so any transitions from them begin too low, in a true metal by some tenths of an eV. r²SCAN misplaces the f levels of La, so the transitions from or to them are unreliable.", "The lowest plasmon is taken as the first energy at which ε₁ rises through zero with an ε₂ under 2, or under 5 if that zero is sharp. The strongest peak of energy loss can lie far higher. Over 8 eV ε₁ often grazes zero, so the plasmon can be many eV wide, and another zero could have counted. Its energy hasn't been tested against measurement."], "structure": {"cell": {"a": 7.399, "b": 4.539, "c": 7.544, "beta": 107.71}, "sites": [["La", "2e", 0.1567, 0.25, 0.3575], ["La", "2e", 0.2949, 0.25, 0.9401], ["Pd", "2e", 0.5406, 0.25, 0.6462], ["Pt", "2e", 0.8837, 0.25, 0.9212], ["Au", "2e", 0.6897, 0.25, 0.3365]], "relaxed_in": "r²SCAN", "starting_structure": "a calculated one from the Alexandria database"}, "values": {"unscreened_plasma_energy_of_free_electrons_eV": 3.05, "least_unscreened_plasma_energy_over_polarisations_eV": 2.47, "polarisation_of_plasmon_and_onset": "in the direction in which the crystal conducts best", "lowest_plasmon_eV": 10.79, "interband_onset_eV": null, "reflectance_percent": {"450 nm": 45, "550 nm": 46, "633 nm": 47, "650 nm": 47}, "permittivity_at_633_nm": {"ε1": 2.0, "ε2": 15}, "interband_ε2": {"0.5 eV": 56, "0.75 eV": 48, "1 eV": 32, "1.25 eV": 23, "1.5 eV": 18, "2 eV": 15, "3 eV": 12, "5 eV": 8.0}, "colour_CIELAB": {"L*": 74, "a*": -1, "b*": 1, "C*": 2}, "sunlight_absorbed_by_an_opaque_piece_percent": 46, "daylight_through_a_10_nm_film_percent": 30, "width_of_hyperbolic_range_eV": 0.0, "absorption_of_a_small_sphere_in_water_um2_per_um3": {"400 to 700 nm": 17, "700 to 1350 nm": 7.0}, "mean_interband_ε2_from_800_to_2500_nm": 34}, "ground_state": {"method": "r²SCAN", "program": "dft", "energy_above_hull_meV_per_atom": 99, "magnetic_order": "none"}, "notes_on_the_results": {"notes": ["The free electrons' plasma energy is 3.05 eV (3.5 along a, 3.1 along b and 2.5 perpendicular to the ab plane). The plasmon is given for light polarised in the direction in which the crystal conducts best. That polarisation's ε₁ first rises through zero at 1.67 eV, but with an ε₂ of 16 that is too damped to count as a plasmon. The lowest zero that is sharp, or has little loss, is the plasmon at 10.79 eV.", "For light polarised in the direction in which the crystal conducts best, the ε₂ of the transitions between bands is already over 1 at 0.3 eV, the lowest energy that is looked at, so no onset is given. A clear window, in which it stays under 1 just above the plasmon, is looked for only where the plasmon lies under 5 eV.", "At 633 nm, by axis, ε is −0.55 + 13i at 43° from a, 2.4 + 16i along b and 4.0 + 16i at 25° from c.", "The absorption of a small sphere of it in water has no strong, clear peak between 0.5 and 5 eV, but rises to 62 μm² per μm³ by 5 eV. The sphere's plasmon needs ε₁ near −3.5 and a small ε₂.", "From 3.09 eV to 4.94 eV, ε₁ is negative for one polarisation and positive for another, and that is the widest of several such stretches. But to count as hyperbolic it has to be larger in size than ε₂ in both, and no such range is 0.05 eV wide. Within that stretch it comes nearest at 4.20 eV, where ε is −1.6 + 10i along b and 1.6 + 9.7i at 45° from c."]}, "run_times": {"this_property": ["r²SCAN single point with independent-particle optics (10 atoms, 250 k-points, 214 bands, k·p interpolation between the k-points): 1.9 min on 16 vCPUs (Intel Xeon)."]}}